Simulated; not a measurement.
{"formula": "Ba2Ni2ClF7", "space_group": "P2_1/m", "property": "relaxed structure and formation energy", "method": {"name": "r²SCAN+U (U = 2.4 eV on Ni)", "program": "dft", "known_error": "On oxides and halides with a U in our tests, it missed measured formation enthalpies by 0.03 eV per atom and volumes by 1% on average. Its competing phases and elements may have used any of our builds. Put on one zero, their energies agreed within 0.13 meV per atom in nine of ten, but about one magnetic run in fifty ended in another state."}, "notes": ["The hull is built from a list of measured and predicted phases of these elements, in the same method. Most of those were relaxed by a learned potential and then loosely by DFT, which in a few left the potential's cell as it was.", "The energies of the metals with a U, and of O₂, F₂ and Cl₂, each have a shift that is fitted to measured formation enthalpies.", "In our tests on fluorides of Cr and Co, the method favoured the metal's higher valence by about 0.2 eV per metal atom, which bears on the energy above the hull.", "A label such as Ba1 counts that element's sites, in the structure's order.", "The formation energy is relative to bcc Ba, Ni's fitted energy, Cl₂'s fitted energy and F₂'s fitted energy.", "Our list of phases has no other structure of this formula, so none was compared.", "In our tests on five chlorides and bromides, the gap in r²SCAN with a U was up to 1.5 eV too narrow. We have tested no fluoride, whose gap may be several eV too narrow.", "r²SCAN+U can choose the wrong magnetic order, or give one to a crystal that really has none."], "structure": {"cell": {"a": 7.619, "b": 5.788, "c": 8.814, "beta": 106.7}, "sites": [["Ba", "2e", 0.169, 0.25, 0.4113], ["Ba", "2e", 0.2065, 0.25, 0.9284], ["Ni", "2e", 0.6737, 0.25, 0.2665], ["Ni", "2e", 0.685, 0.25, 0.826], ["Cl", "2e", 0.6213, 0.25, 0.5321], ["F", "2e", 0.7464, 0.25, 0.0644], ["F", "4f", 0.127, 0.5094, 0.1579], ["F", "4f", 0.1398, 0.5037, 0.6558], ["F", "4f", 0.4938, 0.4978, 0.1738]], "relaxed_in": "r²SCAN+U (U = 2.4 eV on Ni)", "before_relaxation": {"source": "a measured one from the Crystallography Open Database", "space_group": "P2_1/m", "cell": {"a": 7.602, "b": 5.766, "c": 8.788, "beta": 106.72}, "sites": [["Ba", "2e", 0.1889, 0.25, 0.4181], ["Ba", "2e", 0.1927, 0.25, 0.9313], ["Ni", "2e", 0.6755, 0.25, 0.2818], ["Ni", "2e", 0.6848, 0.25, 0.8205], ["Cl", "2e", 0.6168, 0.25, 0.529], ["F", "2e", 0.744, 0.25, 0.0637], ["F", "4f", 0.1323, 0.5038, 0.1555], ["F", "4f", 0.134, 0.5066, 0.6561], ["F", "4f", 0.4977, 0.5035, 0.1731]]}}, "values": {"formation_energy_eV_per_atom": -3.132, "energy_above_hull_meV_per_atom": 0, "band_gap_eV": 4.72, "gap_is_direct": false, "least_direct_gap_eV": 4.74, "density_g_per_cm3": 5.0, "volume_Å3_per_atom": 15.51, "magnetic_order": "ferrimagnetic", "kind_of_order_is_decided_in_this_method": true, "net_moment_μB_per_formula_unit": 0.0, "dimensions_of_bonding": 3, "is_polar": false, "nearest_neighbours_Å": {"Ni–F": 1.97, "Ni–Cl": 2.49, "Ba–F": 2.63}, "neighbours": {"Ba1": "6 F (2 at 2.63 and 4 at 2.67 Å) and 3 Cl (2 at 3.27 and 1 at 3.30 Å)", "Ba2": "12 F at 2.72 to 3.06 Å", "Ni1 and Ni2": "5 F at 1.97 to 2.02 Å and 1 Cl at 2.49 Å [NiF₅Cl octahedron, angles 87 to 96°]", "Cl": "2 Ni at 2.49 Å (160° apart) and 3 Ba (2 at 3.27 and 1 at 3.30 Å)", "F1 and F4": "2 Ni at 1.99 to 2.02 Å (152 to 156° apart) and 2 Ba at 2.91 to 3.06 Å", "F2 and F3": "1 Ni at 1.97 to 1.99 Å and 3 Ba at 2.63 to 2.80 Å"}, "shortest_distances_of_other_pairs_Å": {"Ba–Ni": 3.57, "Ni–Ni": 3.9}, "lowest_mixture_of_other_formulas": [{"formula": "Ba2Ni3F10", "space_group": "C2/m", "share_of_atoms": 0.469, "formation_energy_eV_per_atom": -3.089, "structure_is_from": "the Materials Project"}, {"formula": "Ba2Ni7F18", "space_group": "P-1", "share_of_atoms": 0.281, "formation_energy_eV_per_atom": -2.748, "structure_is_from": "the Materials Project"}, {"formula": "BaClF", "space_group": "P4/nmm", "share_of_atoms": 0.25, "formation_energy_eV_per_atom": -3.636, "structure_is_from": "the Materials Project"}], "energy_above_that_mixture_meV_per_atom": -2}, "measured": ["Measured at an unlisted temperature: a = 7.602 Å, b = 5.766 Å, c = 8.788 Å and β = 106.72° (Fompeyrine et al., Journal of Solid State Chemistry, 1997; COD 1000447). The relaxed volume is 0.9% larger. In the measured cell, the relaxed fractional coordinates put every atom within 0.15 Å of its measured place. One Ni atom's nearest Cl in the measured crystal lies at 2.34 Å, and in the relaxed one those two lie 2.49 Å apart. Either the calculation or the measurement may be at fault, since published coordinates are often much less sure than the cell.", "Measured: volume 15.37 Å³/atom (diffraction)."], "notes_on_the_results": {"notes": ["DFT reaches this structure both by itself and after a learned potential has taken the relaxation's first steps. No distortion of lower symmetry was looked for, except any that an order of spins or orbitals brings, so the crystal may be unstable against one.", "Through its 3 Cl and 6 F, Ba1 shares edges with 8 Ba and 5 Ni, and corners with 2 Ba and 2 Ni. Through its 12 F, Ba2 shares faces with 4 Ni, edges with 8 Ba and 3 Ni, and corners with 2 Ba. Through its 1 Cl and 5 F, each Ni shares faces with 2 Ba, edges with 4 Ba, and corners with 1 Ba and 4 Ni (Ni–F/Cl–Ni 152 to 160°).", "The relaxed crystal is itself among the listed phases, one from the Materials Project, and the Materials Project or the COD lists a sample in its space group.", "Its opposed Ni moments are equal, as in an antiferromagnet, and it counts as ferrimagnetic only because no symmetry relates their sites.", "Occupations of the d shells' natural orbitals, out of 1 for each spin, with U = 2.4 eV on Ni: Ni1, majority 1.00 × 4, 0.99 and minority 1.00 × 3, 0.12, 0.11; Ni2, majority 1.00 × 4, 0.99 and minority 1.00 × 3, 0.12, 0.11.", "The band gap runs from the top of the valence bands at Γ in the spin of the positive moments to the bottom of the conduction bands at the zone-boundary point k = (0.5, 0, 0) in the other. The least direct gap within one spin lies at the zone-boundary point k = (0.5, 0, 0). Here k is in the reciprocal axes of the conventional cell."]}, "run_times": {"relaxation_and_ground_state": ["The learned potential PET-OMat, first guess at the structure, which DFT may not use (24 atoms): 17 s on 4 vCPUs (AMD EPYC).", "r²SCAN+U single point, 10 runs (24 atoms, 24 k-points): from 19 s (light settings) to 53 s (spin-polarised, light settings) on 4 vCPUs (AMD EPYC), summing to 6.4 min.", "r²SCAN+U single point, 24 runs (spin-polarised): from 13 s (48 atoms, 12 k-points, light settings) to 50 s (48 atoms, 60 k-points) on 16 vCPUs (AMD EPYC), summing to 8.3 min.", "r²SCAN+U relaxation, 4 runs (spin-polarised, 5 steps): from 19 s (24 atoms, 18 k-points) to 28 s (48 atoms, 12 k-points) on 16 vCPUs (AMD EPYC), summing to 95 s.", "r²SCAN+U single point with band energies, 2 runs (24 atoms, 120 k-points, spin-polarised): 36 s (bands at 24 k-points) and 62 s (bands at 84 k-points) on 16 vCPUs (AMD EPYC).", "Together these used 3.5 vCPU-hours."]}}